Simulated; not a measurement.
{"material": "amorphous Hf₀.₆Ga₀.₄O₁.₃₁N₀.₃₃ on SiGe₃", "family": "amorphous insulators on silicon, germanium and other cubic channels", "design": {"channel": "SiGe3", "host": "Hf", "guest": "Ga", "share": 0.4, "nitrogen": 0.2}, "what": "one periodic stack of amorphous Hf₀.₆Ga₀.₄O₁.₃₁N₀.₃₃ and SiGe₃(001), with two interfaces", "formula": "Ga20Hf30Ge64N20O76Si24", "method": "A stack is periodic, with two abrupt interfaces on SiGe₃(001), and has no native oxide, interlayer, hydrogen or fixed charge. The insulator has just enough extra anions to take the electrons of the faces' cut bonds. The channel is an unstrained, ordered cell of eight atoms, and not a random alloy. The insulator was melted and quenched between the faces by the learned potential PET-MAD, with every mass set to 25 u, under restraints that keep the channel whole, its back bonds free of anions, the anions apart and the film unpolarised. Then r²SCAN relaxed it for up to about eight steps at one k-point, with the channel's inner planes held, and lined up the two sides by the potentials at their atoms. The insulator's edges are medians over 6 cells of the glass alone, which PET-MAD quenched and r²SCAN relaxed. They are from PBE0 with 1/ε∞ of exact exchange, in one snapshot of PET-MAD's zero-point and 300 K vibrations. The channel's edges are HSE06's at r²SCAN's lattice, with the valence edge raised as spin–orbit coupling raises r²SCAN's. The code is our DFT code, but for the channel's lattice and spin–orbit shift and the glass's ε∞, which are VASP's.", "check_against_measurements": {"summary": "This method failed its check, against internal photoemission from one group on 12 channels and photoemission from seven groups on silicon. Between channels, a change in the insulator's conduction edge over the channel's valence edge was 0.68 eV off (root mean square), where 0.5 was allowed and predicting no change gives 0.70. A change of insulator was 0.69 eV off for electrons, against 0.64, and 0.87 for holes, against 0.92. Without silica, both were about twice as far off as predicting no change. Against internal photoemission, the conduction edges of insulators other than silica lay 0.5 eV too low on silicon, on average, and 0.5 eV too high on germanium. Barriers for holes were 0.7 eV too high on average, and Al₂O₃'s and HfO₂'s on silicon 0.9 to 2.3 eV too high. Nine of the alloy channels weren't compared, SiGe among them. The channel's gap, which the barrier for electrons subtracts, is unchecked, as are the density, the permittivity and the bonds.", "properties": {}}, "caveats": ["The potential feels no long-range field, and it sets where the ions near the interface end up, and so the interface's dipole. Melting eight pairs again in r²SCAN moved their mean barriers by up to 0.7 eV, and the standard errors leave that out.", "A stack has a gap if r²SCAN gives it over 0.3 eV at its one k-point. The others are averaged in, and the mean is unsound if they are the majority.", "By our own rule, a cell is partly crystallised if its cations' strongest Bragg peak is over half a perfect crystal's. Glassy ones have 0.15 to 0.4 of it, and some lie between.", "The hybrid's gaps of these glasses can miss those of real films by about 2 eV either way. Silica's is 9.9 eV against a measured 8.9 (Afanas'ev and Stesmans, 2000)."], "this_stack": {"electron_barrier_ev": 1.394, "hole_barrier_ev": 2.549, "r2scan_gap_at_one_k_point_ev": 0.494}, "mean_of_all_stacks": {"electron_barrier_ev": 1.472, "hole_barrier_ev": 2.472, "percent_with_a_gap": 80.0}, "partly_crystallised": false, "strongest_bragg_peak_of_the_cations": 0.197, "mean_atom_of_the_channel_faces": {"bonds_to_insulator_anions": 1.938, "bonds_to_insulator_cations": 0.0, "bonds_along_the_face": 0.0, "share_with_under_four_bonds": 0.062}, "largest_force_left_ev_angstrom": 0.1, "quench_ps": 14.1, "structure_from_learned_potential": {"lattice_angstrom": [[11.229, 0.0, 0.0], [0.0, 11.229, 0.0], [0.0, 0.0, 32.283]], "sites_fractional": [["Ge", 0.9784, 0.9834, 0.4348], ["Ge", 0.2744, 0.2668, 0.4334], ["Ge", 0.0041, 0.4922, 0.4318], ["Ge", 0.2109, 0.7041, 0.4425], ["Ge", 0.4977, 0.9927, 0.4263], ["Ge", 0.8053, 0.2847, 0.4324], ["Ge", 0.4871, 0.4763, 0.4368], ["Ge", 0.7743, 0.7798, 0.4422], ["Ge", 0.3642, 0.1181, 0.3878], ["Ge", 0.3677, 0.6164, 0.3949], ["Ge", 0.8806, 0.1242, 0.388], ["Ge", 0.8707, 0.6265, 0.3945], ["Si", 0.1333, 0.3752, 0.3891], ["Si", 0.1243, 0.8651, 0.3961], ["Si", 0.6355, 0.375, 0.3939], ["Si", 0.6321, 0.8657, 0.3906], ["Si", 0.2392, 0.9906, 0.349], ["Si", 0.2505, 0.4999, 0.3476], ["Si", 0.7477, 0.9982, 0.3484], ["Si", 0.7476, 0.5025, 0.3499], ["Ge", 0.0068, 0.2519, 0.3471], ["Ge", 0.9987, 0.7504, 0.3499], ["Ge", 0.5039, 0.2496, 0.3498], ["Ge", 0.4978, 0.7447, 0.3503], ["Ge", 0.1264, 0.1236, 0.3044], ["Ge", 0.3736, 0.3764, 0.3044], ["Ge", 0.1264, 0.6236, 0.3044], ["Ge", 0.3736, 0.8764, 0.3044], ["Ge", 0.6264, 0.1236, 0.3044], ["Ge", 0.8736, 0.3764, 0.3044], ["Ge", 0.6264, 0.6236, 0.3044], ["Ge", 0.8736, 0.8764, 0.3044], ["Ge", 0.0014, 0.9986, 0.2599], ["Ge", 0.2486, 0.2514, 0.2599], ["Ge", 0.0014, 0.4986, 0.2599], ["Ge", 0.2486, 0.7514, 0.2599], ["Ge", 0.5014, 0.9986, 0.2599], ["Ge", 0.7486, 0.2514, 0.2599], ["Ge", 0.5014, 0.4986, 0.2599], ["Ge", 0.7486, 0.7514, 0.2599], ["Ge", 0.3736, 0.1236, 0.2164], ["Ge", 0.3736, 0.6236, 0.2164], ["Ge", 0.8736, 0.1236, 0.2164], ["Ge", 0.8736, 0.6236, 0.2164], ["Si", 0.1264, 0.3764, 0.2164], ["Si", 0.1264, 0.8764, 0.2164], ["Si", 0.6264, 0.3764, 0.2164], ["Si", 0.6264, 0.8764, 0.2164], ["Si", 0.2486, 0.9986, 0.1739], ["Si", 0.2486, 0.4986, 0.1739], ["Si", 0.7486, 0.9986, 0.1739], ["Si", 0.7486, 0.4986, 0.1739], ["Ge", 0.0014, 0.2514, 0.1739], ["Ge", 0.0014, 0.7514, 0.1739], ["Ge", 0.5014, 0.2514, 0.1739], ["Ge", 0.5014, 0.7514, 0.1739], ["Ge", 0.1264, 0.1236, 0.1304], ["Ge", 0.3736, 0.3764, 0.1304], ["Ge", 0.1264, 0.6236, 0.1304], ["Ge", 0.3736, 0.8764, 0.1304], ["Ge", 0.6264, 0.1236, 0.1304], ["Ge", 0.8736, 0.3764, 0.1304], ["Ge", 0.6264, 0.6236, 0.1304], ["Ge", 0.8736, 0.8764, 0.1304], ["Ge", 0.0039, 0.9999, 0.0851], ["Ge", 0.2508, 0.2532, 0.0876], ["Ge", 0.9994, 0.5038, 0.0821], ["Ge", 0.251, 0.7518, 0.0834], ["Ge", 0.5058, 0.9903, 0.0825], ["Ge", 0.7502, 0.2505, 0.0862], ["Ge", 0.5043, 0.4959, 0.0869], ["Ge", 0.754, 0.7422, 0.0855], ["Ge", 0.3638, 0.1183, 0.0441], ["Ge", 0.3872, 0.6245, 0.0435], ["Ge", 0.8792, 0.1322, 0.0428], ["Ge", 0.871, 0.6269, 0.0338], ["Si", 0.1454, 0.3896, 0.0435], ["Si", 0.1293, 0.8798, 0.0395], ["Si", 0.6325, 0.3777, 0.0433], ["Si", 0.6414, 0.8595, 0.0391], ["Si", 0.2129, 0.0357, 0.998], ["Si", 0.2924, 0.488, 0.9981], ["Si", 0.7841, 0.9779, 0.0024], ["Si", 0.7257, 0.5039, 0.9927], ["Ge", 0.0326, 0.2519, 0.0034], ["Ge", 0.9877, 0.7865, 0.9905], ["Ge", 0.4848, 0.2619, 0.0051], ["Ge", 0.5315, 0.7101, 0.9944], ["O", 0.165, 0.7607, 0.6768], ["O", 0.6804, 0.1059, 0.8629], ["O", 0.4304, 0.7682, 0.9577], ["N", 0.7961, 0.2506, 0.8092], ["N", 0.2645, 0.5419, 0.9497], ["Hf", 0.8659, 0.1126, 0.8442], ["O", 0.6427, 0.2475, 0.7295], ["O", 0.8106, 0.1669, 0.5559], ["N", 0.066, 0.3451, 0.6659], ["O", 0.0246, 0.5785, 0.7223], ["O", 0.3137, 0.8122, 0.7339], ["Ga", 0.5631, 0.0004, 0.6478], ["N", 0.7641, 0.6646, 0.7137], ["Ga", 0.5205, 0.4418, 0.7771], ["O", 0.8288, 0.4905, 0.6529], ["O", 0.8964, 0.378, 0.5865], ["Hf", 0.609, 0.2656, 0.8368], ["N", 0.2781, 0.0043, 0.54], ["O", 0.9603, 0.1434, 0.6401], ["Hf", 0.1747, 0.1249, 0.7736], ["O", 0.7393, 0.7135, 0.7996], ["O", 0.5548, 0.2167, 0.5309], ["N", 0.4651, 0.2882, 0.7915], ["Ga", 0.2293, 0.7219, 0.6216], ["Ga", 0.6579, 0.6991, 0.8529], ["N", 0.8399, 0.424, 0.7351], ["Hf", 0.5037, 0.7165, 0.6067], ["O", 0.7509, 0.4577, 0.5336], ["O", 0.2573, 0.7285, 0.8793], ["O", 0.7486, 0.5717, 0.8744], ["O", 0.5333, 0.5062, 0.7256], ["O", 0.7705, 0.42, 0.9537], ["O", 0.6789, 0.0023, 0.5212], ["Hf", 0.5097, 0.1482, 0.7496], ["O", 0.4549, 0.1705, 0.8603], ["Ga", 0.9764, 0.0521, 0.9398], ["Hf", 0.8844, 0.6478, 0.7603], ["Ga", 0.213, 0.3712, 0.6944], ["O", 0.0146, 0.0675, 0.4817], ["O", 0.989, 0.7933, 0.7572], ["O", 0.3001, 0.0137, 0.9589], ["Ga", 0.8406, 0.0514, 0.6644], ["Hf", 0.1778, 0.6712, 0.7321], ["O", 0.7042, 0.0754, 0.6356], ["O", 0.0133, 0.0109, 0.5578], ["N", 0.0956, 0.1171, 0.9795], ["O", 0.7162, 0.3418, 0.8843], ["O", 0.1891, 0.1761, 0.591], ["Hf", 0.6371, 0.167, 0.581], ["Ga", 0.6864, 0.8005, 0.6976], ["N", 0.9732, 0.3274, 0.8707], ["Hf", 0.2967, 0.0238, 0.602], ["O", 0.2212, 0.48, 0.8603], ["O", 0.5625, 0.8208, 0.7389], ["Ga", 0.3307, 0.9027, 0.781], ["Hf", 0.5059, 0.9818, 0.8534], ["N", 0.0497, 0.0521, 0.8832], ["O", 0.8335, 0.868, 0.5585], ["N", 0.8449, 0.1489, 0.9223], ["Hf", 0.1591, 0.9142, 0.8629], ["O", 0.102, 0.595, 0.459], ["O", 0.5186, 0.0337, 0.7014], ["N", 0.362, 0.622, 0.6307], ["O", 0.0366, 0.2671, 0.5396], ["O", 0.659, 0.4382, 0.8097], ["Ga", 0.4419, 0.8742, 0.7006], ["O", 0.5114, 0.2231, 0.9503], ["Hf", 0.0312, 0.265, 0.6047], ["Hf", 0.1467, 0.1223, 0.525], ["O", 0.137, 0.9576, 0.6256], ["Hf", 0.347, 0.3491, 0.8411], ["Hf", 0.671, 0.8794, 0.7856], ["Ga", 0.1745, 0.928, 0.6816], ["Ga", 0.1039, 0.2122, 0.8697], ["Ga", 0.9539, 0.45, 0.6919], ["O", 0.7766, 0.2072, 0.4818], ["O", 0.5254, 0.013, 0.9149], ["O", 0.0857, 0.7332, 0.5958], ["Ga", 0.685, 0.8397, 0.5336], ["O", 0.3321, 0.9528, 0.6646], ["O", 0.245, 0.2666, 0.9023], ["N", 0.9008, 0.9205, 0.9737], ["N", 0.0931, 0.0291, 0.7184], ["O", 0.592, 0.1176, 0.4371], ["O", 0.2663, 0.7547, 0.4904], ["Ga", 0.3581, 0.6652, 0.9229], ["O", 0.6457, 0.3209, 0.6072], ["O", 0.4947, 0.3841, 0.8763], ["O", 0.2673, 0.5283, 0.7118], ["O", 0.6483, 0.8643, 0.8522], ["N", 0.9115, 0.3853, 0.4617], ["O", 0.3739, 0.3692, 0.9918], ["N", 0.5048, 0.6332, 0.8789], ["Ga", 0.6219, 0.1347, 0.4903], ["Hf", 0.7314, 0.4675, 0.6005], ["Hf", 0.6134, 0.4973, 0.9061], ["O", 0.3239, 0.9909, 0.8758], ["O", 0.2074, 0.2309, 0.824], ["O", 0.7117, 0.7219, 0.4929], ["Hf", 0.4246, 0.5021, 0.6725], ["O", 0.4583, 0.9328, 0.475], ["O", 0.5261, 0.5437, 0.484], ["Hf", 0.0869, 0.627, 0.8471], ["O", 0.9458, 0.5547, 0.8138], ["O", 0.0026, 0.103, 0.7948], ["N", 0.4386, 0.8346, 0.8172], ["O", 0.3447, 0.825, 0.5908], ["Hf", 0.9382, 0.9675, 0.7546], ["O", 0.6785, 0.0506, 0.9795], ["O", 0.3435, 0.0622, 0.7619], ["O", 0.3968, 0.5089, 0.8067], ["O", 0.3561, 0.3435, 0.6694], ["O", 0.6325, 0.6131, 0.5734], ["O", 0.8793, 0.1393, 0.7169], ["O", 0.5335, 0.8115, 0.5514], ["O", 0.1828, 0.9484, 0.8038], ["O", 0.0375, 0.7901, 0.8559], ["N", 0.8648, 0.8996, 0.4645], ["Hf", 0.3699, 0.8624, 0.5221], ["Hf", 0.7047, 0.5063, 0.7004], ["Hf", 0.8689, 0.0162, 0.5209], ["N", 0.5687, 0.8289, 0.6545], ["Hf", 0.3728, 0.6714, 0.8333], ["O", 0.4823, 0.0721, 0.6047], ["Ga", 0.794, 0.2671, 0.7501], ["O", 0.223, 0.2051, 0.4793], ["O", 0.0362, 0.5672, 0.9019], ["O", 0.1645, 0.2631, 0.7346], ["O", 0.5935, 0.5306, 0.6474], ["O", 0.8258, 0.9721, 0.8065], ["Ga", 0.0397, 0.1818, 0.6949], ["Ga", 0.8797, 0.3141, 0.9227], ["Hf", 0.8709, 0.3229, 0.5238], ["Hf", 0.3687, 0.1233, 0.9165], ["Hf", 0.1432, 0.4404, 0.9167], ["Ga", 0.6499, 0.5771, 0.5161], ["O", 0.385, 0.3652, 0.4528], ["O", 0.2058, 0.6672, 0.7963], ["O", 0.5769, 0.0438, 0.794], ["O", 0.8941, 0.9018, 0.6523], ["Hf", 0.9892, 0.8773, 0.6005], ["N", 0.6141, 0.5842, 0.9682], ["O", 0.773, 0.919, 0.7305], ["Hf", 0.659, 0.1319, 0.9265], ["Hf", 0.8353, 0.4213, 0.8375], ["O", 0.0167, 0.3472, 0.9569]]}, "structure_after_r2scan": {"lattice_angstrom": [[11.229, 0.0, 0.0], [0.0, 11.229, 0.0], [0.0, 0.0, 32.283]], "sites_fractional": [["Ge", 0.9754, 0.9852, 0.4338], ["Ge", 0.2698, 0.2713, 0.4324], ["Ge", 0.0009, 0.4963, 0.4307], ["Ge", 0.2087, 0.7075, 0.4408], ["Ge", 0.4946, 0.999, 0.4267], ["Ge", 0.804, 0.2869, 0.4316], ["Ge", 0.4845, 0.4772, 0.4343], ["Ge", 0.7685, 0.7862, 0.441], ["Ge", 0.3598, 0.1204, 0.3879], ["Ge", 0.3655, 0.6184, 0.3942], ["Ge", 0.8797, 0.1265, 0.3879], ["Ge", 0.8666, 0.6297, 0.3946], ["Si", 0.1307, 0.379, 0.3889], ["Si", 0.1216, 0.867, 0.396], ["Si", 0.6346, 0.3756, 0.3935], ["Si", 0.6272, 0.8711, 0.391], ["Si", 0.2392, 0.9911, 0.3483], ["Si", 0.2502, 0.5002, 0.3468], ["Si", 0.7473, 0.9993, 0.348], ["Si", 0.7468, 0.5025, 0.3492], ["Ge", 0.0071, 0.2527, 0.3465], ["Ge", 0.9975, 0.7507, 0.3495], ["Ge", 0.5029, 0.2494, 0.3496], ["Ge", 0.4976, 0.7465, 0.3497], ["Ge", 0.1264, 0.1236, 0.3044], ["Ge", 0.3736, 0.3764, 0.3044], ["Ge", 0.1264, 0.6236, 0.3044], ["Ge", 0.3736, 0.8764, 0.3044], ["Ge", 0.6264, 0.1236, 0.3044], ["Ge", 0.8736, 0.3764, 0.3044], ["Ge", 0.6264, 0.6236, 0.3044], ["Ge", 0.8736, 0.8764, 0.3044], ["Ge", 0.0014, 0.9986, 0.2599], ["Ge", 0.2486, 0.2514, 0.2599], ["Ge", 0.0014, 0.4986, 0.2599], ["Ge", 0.2486, 0.7514, 0.2599], ["Ge", 0.5014, 0.9986, 0.2599], ["Ge", 0.7486, 0.2514, 0.2599], ["Ge", 0.5014, 0.4986, 0.2599], ["Ge", 0.7486, 0.7514, 0.2599], ["Ge", 0.3736, 0.1236, 0.2164], ["Ge", 0.3736, 0.6236, 0.2164], ["Ge", 0.8736, 0.1236, 0.2164], ["Ge", 0.8736, 0.6236, 0.2164], ["Si", 0.1264, 0.3764, 0.2164], ["Si", 0.1264, 0.8764, 0.2164], ["Si", 0.6264, 0.3764, 0.2164], ["Si", 0.6264, 0.8764, 0.2164], ["Si", 0.2486, 0.9986, 0.1739], ["Si", 0.2486, 0.4986, 0.1739], ["Si", 0.7486, 0.9986, 0.1739], ["Si", 0.7486, 0.4986, 0.1739], ["Ge", 0.0014, 0.2514, 0.1739], ["Ge", 0.0014, 0.7514, 0.1739], ["Ge", 0.5014, 0.2514, 0.1739], ["Ge", 0.5014, 0.7514, 0.1739], ["Ge", 0.1264, 0.1236, 0.1304], ["Ge", 0.3736, 0.3764, 0.1304], ["Ge", 0.1264, 0.6236, 0.1304], ["Ge", 0.3736, 0.8764, 0.1304], ["Ge", 0.6264, 0.1236, 0.1304], ["Ge", 0.8736, 0.3764, 0.1304], ["Ge", 0.6264, 0.6236, 0.1304], ["Ge", 0.8736, 0.8764, 0.1304], ["Ge", 0.9989, 0.0035, 0.0849], ["Ge", 0.2504, 0.2547, 0.087], ["Ge", 0.9997, 0.5032, 0.0827], ["Ge", 0.2506, 0.7516, 0.0846], ["Ge", 0.5031, 0.9919, 0.0827], ["Ge", 0.7474, 0.252, 0.0868], ["Ge", 0.5022, 0.4976, 0.0871], ["Ge", 0.7509, 0.7445, 0.0855], ["Ge", 0.3627, 0.1196, 0.0424], ["Ge", 0.3837, 0.626, 0.0436], ["Ge", 0.8721, 0.1348, 0.0419], ["Ge", 0.864, 0.6201, 0.0343], ["Si", 0.1429, 0.391, 0.0425], ["Si", 0.1342, 0.8844, 0.0403], ["Si", 0.6297, 0.3782, 0.0433], ["Si", 0.6354, 0.8609, 0.0393], ["Si", 0.2095, 0.0383, 0.997], ["Si", 0.2891, 0.4911, 0.9983], ["Si", 0.7726, 0.9822, 0.0025], ["Si", 0.717, 0.5028, 0.992], ["Ge", 0.028, 0.2524, 0.004], ["Ge", 0.9666, 0.8022, 0.0041], ["Ge", 0.4805, 0.2669, 0.0048], ["Ge", 0.5265, 0.7118, 0.9947], ["O", 0.1454, 0.7685, 0.6765], ["O", 0.6722, 0.1081, 0.8624], ["O", 0.428, 0.7722, 0.9576], ["N", 0.7838, 0.2542, 0.8084], ["N", 0.2597, 0.5478, 0.95], ["Hf", 0.8553, 0.117, 0.8433], ["O", 0.628, 0.2456, 0.7304], ["O", 0.7969, 0.1774, 0.5562], ["N", 0.05, 0.3535, 0.6659], ["O", 0.0089, 0.5828, 0.7223], ["O", 0.2986, 0.8168, 0.7332], ["Ga", 0.5481, 0.0091, 0.6465], ["N", 0.7507, 0.6763, 0.7132], ["Ga", 0.5082, 0.4443, 0.7764], ["O", 0.8158, 0.5097, 0.6505], ["O", 0.8858, 0.3869, 0.5859], ["Hf", 0.5959, 0.2667, 0.8357], ["N", 0.267, 0.0119, 0.5393], ["O", 0.947, 0.1518, 0.6397], ["Hf", 0.1609, 0.129, 0.7736], ["O", 0.7236, 0.7153, 0.7996], ["O", 0.5498, 0.2269, 0.5305], ["N", 0.4494, 0.2916, 0.7907], ["Ga", 0.2134, 0.7337, 0.6203], ["Ga", 0.6433, 0.7007, 0.8534], ["N", 0.8179, 0.4335, 0.7321], ["Hf", 0.4932, 0.7195, 0.607], ["O", 0.7476, 0.4702, 0.5316], ["O", 0.2482, 0.7324, 0.88], ["O", 0.7326, 0.5716, 0.8741], ["O", 0.5198, 0.5098, 0.7247], ["O", 0.7641, 0.4204, 0.9531], ["O", 0.6717, 0.008, 0.5186], ["Hf", 0.494, 0.1492, 0.7496], ["O", 0.4449, 0.1743, 0.8602], ["Ga", 0.9704, 0.0544, 0.9401], ["Hf", 0.868, 0.6507, 0.7602], ["Ga", 0.1952, 0.3818, 0.6953], ["O", 0.01, 0.0708, 0.4806], ["O", 0.9743, 0.7957, 0.7566], ["O", 0.2868, 0.0113, 0.956], ["Ga", 0.8259, 0.0622, 0.6643], ["Hf", 0.158, 0.6819, 0.7321], ["O", 0.6891, 0.0878, 0.6358], ["O", 0.0, 0.0232, 0.5571], ["N", 0.0897, 0.1176, 0.9799], ["O", 0.7002, 0.341, 0.8843], ["O", 0.1783, 0.1834, 0.5908], ["Hf", 0.6262, 0.1831, 0.582], ["Ga", 0.6734, 0.8126, 0.6964], ["N", 0.9571, 0.3217, 0.8694], ["Hf", 0.284, 0.032, 0.6013], ["O", 0.2098, 0.4841, 0.8606], ["O", 0.549, 0.8285, 0.7378], ["Ga", 0.3156, 0.9046, 0.7811], ["Hf", 0.4941, 0.9838, 0.8531], ["N", 0.0412, 0.053, 0.8835], ["O", 0.8226, 0.8774, 0.5573], ["N", 0.8376, 0.1494, 0.9235], ["Hf", 0.1499, 0.9144, 0.8632], ["O", 0.0995, 0.5997, 0.4575], ["O", 0.5019, 0.0404, 0.7001], ["N", 0.3447, 0.6343, 0.6313], ["O", 0.0265, 0.2751, 0.5392], ["O", 0.6462, 0.4385, 0.8091], ["Ga", 0.427, 0.8803, 0.6996], ["O", 0.5057, 0.2281, 0.9499], ["Hf", 0.0201, 0.2722, 0.6043], ["Hf", 0.1371, 0.131, 0.5239], ["O", 0.1223, 0.9675, 0.6249], ["Hf", 0.3341, 0.3526, 0.8405], ["Hf", 0.6571, 0.8821, 0.7853], ["Ga", 0.1588, 0.9354, 0.6809], ["Ga", 0.0937, 0.2133, 0.8706], ["Ga", 0.9361, 0.4597, 0.69], ["O", 0.7746, 0.2095, 0.4813], ["O", 0.5143, 0.0184, 0.9142], ["O", 0.0695, 0.7445, 0.5943], ["Ga", 0.6737, 0.8482, 0.5329], ["O", 0.3169, 0.9569, 0.6636], ["O", 0.2342, 0.27, 0.9024], ["N", 0.8929, 0.9206, 0.9752], ["N", 0.0775, 0.0355, 0.7179], ["O", 0.5869, 0.1256, 0.4368], ["O", 0.263, 0.7616, 0.4885], ["Ga", 0.3553, 0.67, 0.9224], ["O", 0.6332, 0.3391, 0.6069], ["O", 0.4801, 0.3878, 0.8754], ["O", 0.2503, 0.5394, 0.7117], ["O", 0.6349, 0.8659, 0.8522], ["N", 0.908, 0.3888, 0.4607], ["O", 0.3728, 0.3751, 0.9903], ["N", 0.4923, 0.6352, 0.8789], ["Ga", 0.6154, 0.1429, 0.4902], ["Hf", 0.7257, 0.4805, 0.5976], ["Hf", 0.6, 0.495, 0.9063], ["O", 0.3135, 0.9966, 0.8742], ["O", 0.1932, 0.2345, 0.8238], ["O", 0.702, 0.732, 0.4914], ["Hf", 0.4051, 0.5133, 0.6728], ["O", 0.4529, 0.942, 0.4757], ["O", 0.5226, 0.5483, 0.4809], ["Hf", 0.0722, 0.6269, 0.8475], ["O", 0.9311, 0.5553, 0.8137], ["O", 0.9897, 0.1056, 0.7949], ["N", 0.4256, 0.8363, 0.8166], ["O", 0.3316, 0.832, 0.5894], ["Hf", 0.924, 0.9716, 0.7544], ["O", 0.6687, 0.0454, 0.9763], ["O", 0.3279, 0.064, 0.7621], ["O", 0.3842, 0.5127, 0.8061], ["O", 0.3369, 0.3556, 0.6685], ["O", 0.6224, 0.6209, 0.571], ["O", 0.8651, 0.1484, 0.7165], ["O", 0.5239, 0.8202, 0.5522], ["O", 0.1671, 0.9505, 0.8038], ["O", 0.0265, 0.7904, 0.8573], ["N", 0.8591, 0.9055, 0.463], ["Hf", 0.3608, 0.8699, 0.522], ["Hf", 0.6872, 0.5223, 0.6972], ["Hf", 0.8591, 0.0253, 0.5188], ["N", 0.5548, 0.8382, 0.6535], ["Hf", 0.3578, 0.6738, 0.8327], ["O", 0.4691, 0.0837, 0.6037], ["Ga", 0.7779, 0.2762, 0.7493], ["O", 0.2159, 0.2136, 0.4786], ["O", 0.0251, 0.5641, 0.9023], ["O", 0.15, 0.2682, 0.7343], ["O", 0.5732, 0.5577, 0.6458], ["O", 0.812, 0.9751, 0.8059], ["Ga", 0.0246, 0.1898, 0.695], ["Ga", 0.8742, 0.3142, 0.9235], ["Hf", 0.8629, 0.331, 0.5228], ["Hf", 0.3611, 0.1255, 0.9164], ["Hf", 0.1391, 0.4446, 0.9183], ["Ga", 0.6429, 0.5865, 0.5138], ["O", 0.386, 0.3638, 0.4509], ["O", 0.1903, 0.671, 0.7967], ["O", 0.5629, 0.0464, 0.7941], ["O", 0.8766, 0.9123, 0.6512], ["Hf", 0.9743, 0.8893, 0.5997], ["N", 0.6067, 0.5839, 0.9683], ["O", 0.759, 0.9277, 0.7302], ["Hf", 0.6512, 0.1364, 0.9254], ["Hf", 0.8218, 0.422, 0.8383], ["O", 0.0123, 0.347, 0.9565]]}, "definitions": "The barrier for holes is the channel's valence edge less the insulator's, and that for electrons is the insulator's conduction edge less the channel's. By our own rule, the glass's valence edge passes over one filled level for every 20 anions, which in oxides usually puts it 0.2 to 0.7 eV under the highest, and with nitrogen can put it further. Its conduction edge passes over up to as many empty levels that are spread over fewer than ten atoms.", "run_times": ["r²SCAN and HSE06 on the channel's crystal in our DFT code (8 atoms): 227 s on 16 vCPUs (AMD EPYC).", "melt, quench and vibrations of the glass with PET-MAD, 6 runs (111 atoms): 2,566 to 2,817 s each on 4 vCPUs (AMD EPYC).", "r²SCAN relaxation of the glass in our DFT code, 6 runs (111 atoms): 269 to 563 s each on 16 vCPUs (Intel Xeon).", "levels of the glass in our DFT code, once with HSE06 and twice with dielectric-dependent PBE0, 6 runs (111 atoms): 562 to 1,971 s each on 16 vCPUs (AMD EPYC, Intel Xeon).", "melt and quench of the insulator on the channel with PET-MAD, 10 runs (234 atoms): 427 to 1,447 s each on 16 vCPUs (AMD EPYC, Intel Xeon).", "r²SCAN relaxation of the stack in our DFT code, 10 runs (234 atoms): 236 to 748 s each on 16 vCPUs (AMD EPYC, Intel Xeon)."]}